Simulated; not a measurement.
{"formula": "CrSO4", "space_group": "Cmcm", "property": "band gap and magnetic moments under pressure", "method": {"name": "r²SCAN+U (U = 1 eV on Cr), from cells of slightly less and more volume with the shape and atoms relaxed, at 0 K", "program": "dft", "known_error": "In our tests of r²SCAN on nine mostly stiff crystals without moments, the gap's dE/d ln V was on average 1.0 eV from the measured one and its dE/dP 7 meV per GPa, though a soft crystal's error per GPa can be many times that, and those tests say nothing of a magnet's slopes."}, "notes": ["The remaining notes are on the crystal's structure and ground state.", "In our tests on oxides, the gap in r²SCAN with a U missed measured ones by 0.5 eV on average, and was about as often too wide as too narrow.", "r²SCAN+U can choose the wrong magnetic order, or give one to a crystal that really has none."], "caution": "Some of these results are doubtful; see the notes after them.", "values": {"gap_slope_with_pressure_meV_per_GPa": -42.2, "gap_slope_with_log_volume_eV": 2.49, "least_direct_gap_slope_with_log_volume_eV": 2.49, "log_moment_slope_with_log_volume": 0.08, "hydrostatic_bulk_modulus_GPa": 59.0}, "structure": {"cell": {"a": 5.327, "b": 7.965, "c": 6.819}, "sites": [["Cr", "4a", 0, 0, 0], ["S", "4c", 0, 0.3466, 0.25], ["O", "8f", 0, 0.2446, 0.0705], ["O", "8g", 0.2279, 0.4549, 0.25]], "relaxed_in": "r²SCAN+U (U = 1 eV on Cr)", "starting_structure": "a calculated one from the Open Quantum Materials Database"}, "ground_state": {"method": "r²SCAN+U", "program": "dft", "energy_above_hull_meV_per_atom": 150, "band_gap_eV": 1.13, "magnetic_order": "antiferromagnetic"}, "notes_on_the_results": {"notes": ["With 2% less and more volume (steps of 0.02 in ln V), and the shape and atoms relaxed, in the same magnetic order, the pressure changes by +1.22 and −1.14 GPa, which is a bulk modulus of 59.0 GPa. Each 1% of volume changes a by −0.05%, b by 0.46% and c by 0.60%.", "The r²SCAN+U gap changes by −50 meV when squeezed and by +50 meV when stretched, so dE/d ln V is 2.49 eV and dE/dP is −42.2 meV per GPa.", "The gap stays direct, so the least direct gap has nearly the same slope.", "The integral of the spin density's size, which is 0.67 μB per atom, changes by −0.15% when squeezed and by +0.15% when stretched, so d ln m/d ln V is 0.08.", "A small strain leads to a lower energy, so the structure may be unstable, and these results are for it with its symmetry kept.", "The remaining notes are on the crystal's structure and ground state.", "Another structure of this formula, one from the Materials Project in space group Pnma, lies 18 meV per atom below the crystal.", "In rougher runs, whose k-points may differ, another magnetic order lies only 0.2 meV per Cr above the one that is given, and has a gap in r²SCAN+U that is about 0.5 eV wider."]}, "run_times": {"this_property": ["r²SCAN+U relaxation in a fixed cell, 6 runs (24 atoms, 144 k-points, spin-polarised): from 15 s (2 steps) to 37 s (5 steps) on 16 vCPUs (AMD EPYC), summing to 2.6 min.", "r²SCAN+U single point with band energies, 3 runs (24 atoms, 144 k-points, bands at 47 k-points, spin-polarised): 14 to 23 s each on 16 vCPUs (AMD EPYC), summing to 57 s.", "Together these used 57 vCPU-minutes."]}}